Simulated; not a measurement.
{"formula": "Li2PbGeTe4", "space_group": "Cm", "property": "band gap", "method": {"name": "HSE06, without phonons or spin–orbit coupling, but for the values that name the coupling", "program": "dft", "known_error": "In our tests on 56 compounds of Tl, Pb or Bi, HSE06 without spin–orbit coupling missed the measured gap by 0.5 eV on average, and was usually too wide."}, "notes": ["The change that spin–orbit coupling makes to the gap is from HSE06 made self-consistent with it.", "In our tests on 16 gaps under 4 eV, HSE06 with the coupling was 0.2 eV narrower than measured on average, and it can be 1 eV narrower in an ionic crystal.", "Coordinates of k are in the reciprocal axes of the conventional cell.", "The remaining notes are on the crystal's structure and ground state.", "The ground state's two gaps alone don't show whether spin–orbit coupling has inverted the bands."], "values": {"band_gap_eV": 1.14, "gap_type": "direct", "valence_top_at": "zone-boundary point k = (1, 0, −0.5)", "conduction_bottom_at": "zone-boundary point k = (1, 0, −0.5)", "least_direct_gap_eV": 1.14, "band_gap_with_spin_orbit_eV": 0.94, "gap_type_with_spin_orbit": "indirect", "least_direct_gap_with_spin_orbit_eV": 1.08}, "structure": {"cell": {"a": 8.682, "b": 10.469, "c": 6.817, "beta": 129.08}, "sites": [["Li", "4b", 0, 0.2491, 0], ["Pb", "2a", 0.0505, 0, 0.5623], ["Ge", "2a", 0.4969, 0, 0.4871], ["Te", "2a", 0.1301, 0, 0.0774], ["Te", "2a", 0.5227, 0, 0.8872], ["Te", "4b", 0.1683, 0.2955, 0.4997]], "relaxed_in": "r²SCAN+rVV10", "starting_structure": "a calculated one from the Alexandria database"}, "ground_state": {"method": "r²SCAN+rVV10", "program": "dft", "energy_above_hull_meV_per_atom": 36, "band_gap_eV": 0.72, "band_gap_with_spin_orbit_eV": 0.64, "magnetic_order": "none"}, "run_times": {"this_property": ["HSE06 single point with band energies, 3 runs (8 atoms, bands at 5 k-points): from 26 s (3×3×3 k-mesh) to 47 s (60 k-points) on 16 vCPUs (Intel Xeon), summing to 1.8 min.", "HSE06+SOC single point with band energies (8 atoms, 45 k-points, bands at 3 k-points): 5.4 min on 16 vCPUs (Intel Xeon).", "Together these used 1.9 vCPU-hours."]}}